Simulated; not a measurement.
{"formula": "Ti3CuAl2N", "space_group": "Fd-3m", "property": "electric field gradients and quadrupole couplings", "method": {"name": "r²SCAN", "program": "dft", "known_error": "In our tests on 74 crystals, 83 quadrupole couplings of various elements lay typically 10% from the measured ones, and within 25% four times in five, though small ones can be far off."}, "notes": ["The gradients are for atoms at rest. Vzz is the tensor's principal value of largest size. A coupling is the size of eQVzz/h, for the isotope's tabulated quadrupole moment Q (Stone, IAEA, INDC(NDS)-0833, 2021)."], "caution": "Some of these results are doubtful; see the notes after them.", "values": {"sites": {"Ti": {"Vzz_1e21_V_per_m2": -4.41, "asymmetry": 0.12, "isotope": "49Ti", "quadrupole_coupling_size_MHz": 26.3, "highest_NQR_line_MHz": 5.64}, "Cu": {"Vzz_1e21_V_per_m2": 0.74, "asymmetry": 0.0, "Vzz_axis": "along ⟨111⟩", "isotope": "63Cu", "quadrupole_coupling_size_MHz": 3.95, "highest_NQR_line_MHz": 1.98}, "Al": {"Vzz_1e21_V_per_m2": -0.56, "asymmetry": 0.0, "isotope": "27Al", "quadrupole_coupling_size_MHz": 1.97, "highest_NQR_line_MHz": 0.592}, "N": {"Vzz_1e21_V_per_m2": -0.43, "asymmetry": 0.0, "isotope": "14N", "quadrupole_coupling_size_MHz": 0.212, "highest_NQR_line_MHz": 0.159}}}, "structure": {"origin_choice": 2, "cell": {"a": 11.407}, "sites": [["Ti", "48f", 0.4443, 0.125, 0.125], ["Cu", "16c", 0, 0, 0], ["Al", "32e", 0.2084, 0.2084, 0.2084], ["N", "16d", 0.5, 0.5, 0.5]], "relaxed_in": "r²SCAN", "starting_structure": "a guess, made by putting other elements into another crystal's structure, and relaxing or resizing it with learned potentials"}, "ground_state": {"method": "r²SCAN", "program": "dft", "energy_above_hull_meV_per_atom": 0, "magnetic_order": "none"}, "notes_on_the_results": {"notes": ["Among the atoms of Cu, Vzz lies along 4 different directions.", "By Löwdin's projections, Cu's d orbitals hold 9.66 electrons, and dxy + dx²−y² − (dxz + dyz)/2 − dz² is +0.01, with z along the axis of Vzz. These counts move charge from anions to cations, so they compare only between sites with like neighbours, and to about 0.03 electron. A positive imbalance makes Vzz more positive, but uneven p orbitals, which aren't counted, often outweigh it.", "At Ti, Al and N, a coarser mesh of k-points may change the gradient by up to a quarter, or by 0.04 × 10²¹ V/m² where it is small."]}, "run_times": {"this_property": ["r²SCAN single point with electric field gradients (28 atoms, 7×7×7 k-mesh): 9 s on 16 vCPUs (AMD EPYC).", "r²SCAN single point with electric field gradients (28 atoms, 5×5×5 k-mesh): 15 s on 4 vCPUs (AMD EPYC).", "r²SCAN single point (28 atoms, 6×6×6 k-mesh): 36 s on 4 vCPUs (AMD EPYC).", "Together these used 5.8 vCPU-minutes."]}}